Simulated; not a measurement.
{"formula": "FeS2", "space_group": "Pa-3", "property": "the electronic and static permittivities, Born charges and optical vibrations at Γ", "method": {"name": "the dielectric response, starting from the crystal as relaxed in r²SCAN+D3", "program": "our DFT code", "run_in": "r²SCAN+D3", "as_run": ["Our DFT code calculated the response to a field and the vibrations at Γ by perturbation theory in r²SCAN+D3, for the relaxed crystal."], "by_quantity": ["birefringence: r²SCAN+D3, of the electrons alone, at long wavelengths; in size", "refractive index: r²SCAN+D3, of the electrons alone, at long wavelengths"], "in_general": "Perturbation theory gives the electronic permittivity and, except in most magnets, the Born charges. Where it can't take the ground state's functional, another stands in. Harmonic vibrations give the ions' part. Against measurements, r²SCAN's electronic permittivity was typically 5% off (HSE06's 2%), at worst 31% high or 66% low, and the top frequency 3%. Across 120 crystals, r²SCAN's static permittivity was typically 4% off below 20, and 21% above. Our DFT code gives the electrons' response and force constants. A repeat uses VASP. Our own scripts take slopes where runs give only forces or Berry phases, impose symmetry and sum rules, find the modes, and apply Gonze and Lee's formulas.", "caveats": ["In our tests r²SCAN's ε∞ was 7% above measurement in GaAs, but 29% in Cu₂O, whose band edge has d states."]}, "notes": ["Our DFT code calculated the response to a field and the vibrations at Γ by perturbation theory in r²SCAN+D3, for the relaxed crystal."], "caution": "Some of these results are doubtful; see the notes after them.", "structure": {"cell": {"a": 5.375}, "sites": [["Fe", "4a", 0, 0, 0], ["S", "8c", 0.3848, 0.3848, 0.3848]], "relaxed_in": "r²SCAN+D3", "starting_structure": "a measured one from the Crystallography Open Database"}, "values": {"electronic_permittivity": 15.12, "static_permittivity": 18.6, "refractive_index": 3.889, "birefringence": 0, "lowest_optical_vibration_at_Γ_in_cm⁻¹": 223, "highest_vibration_at_Γ_without_the_longitudinal_shift_in_cm⁻¹": 457, "highest_vibration_at_Γ_with_the_longitudinal_shift_in_cm⁻¹": 457}, "notes_on_the_results": {"notes": ["Electronic permittivity ε∞, with the ions held: 15.12. Well below the gap and above the vibrations, the mean gives a refractive index of 3.889. In r²SCAN+D3, whose gaps are usually too narrow, the least direct gap is only 0.96 eV, so the index and the figures that follow from it may be too large. In our tests r²SCAN's ε∞ was 7% above measurement in GaAs, but 29% in Cu₂O, whose band edge has d states.", "Born charges in e, as means over directions: Fe −3.62 (principal values −4.08, −3.38 and −3.38), S +1.81 (principal values +1.69, +1.69 and +2.04).", "Static permittivity, with the ions free and the cell held: 18.6. Of the 3.49 that the ions add to the mean, 2.93 comes from the vibration at 411 cm⁻¹ (kinetic energy 54% Fe and 46% S). The lowest vibration that adds 0.1 or more is at 297 cm⁻¹ (82% Fe and 18% S), and adds 0.14. The polar vibrations' mean frequency, weighted by what each adds and taken over inverse squares, is 399 cm⁻¹.", "Optical vibrations at Γ, without the longitudinal shift, in cm⁻¹: 223, 225* (×3), 252 (×2), 297* (×3), 348, 354 (×2), 362* (×3), 363 (×3), 380 (×2), 383* (×3), 393 (×3), 403, 411* (×3), 457 (×3). Those marked * are infrared-active. The lowest one's kinetic energy is 69% Fe and 31% S, and the highest one's 100% S. With the field that a long polar wave brings, the polar vibrations reach 452 cm⁻¹ at most, so the highest frequency is still the 457 of one that isn't polar."], "on_the_method": {"caveats": ["In r²SCAN+D3, whose gaps are usually too narrow, the least direct gap is only 0.96 eV, so the index and the figures that follow from it may be too large."]}}, "run_times": {"this_calculation": ["Our DFT code, r²SCAN+D3 DFPT Γ-point phonons, permittivity and Born charges with their ground state (12 atoms, 128 k-points, 128-point k-mesh for the field's response in a reduced basis, 768-point k-mesh for the sum of the electric susceptibility): 6.1 min on 16 vCPUs (Intel Xeon)."]}}